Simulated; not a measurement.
{"formula": "SnNb2Te4", "space_group": "P2_1/c", "property": "relaxed structure and formation energy", "method": {"name": "r²SCAN+rVV10", "program": "dft", "known_error": "On layered crystals in our tests, it missed measured formation enthalpies by 0.08 eV per atom and volumes by 1.9% on average. Its competing phases and elements may have used any of our builds. Put on one zero, their energies agreed within 0.13 meV per atom in nine of ten, but about one magnetic run in fifty ended in another state."}, "notes": ["A learned potential took the relaxation's first steps, and DFT finished it. No distortion of lower symmetry was looked for, except any that an order of spins or orbitals brings, so the crystal may be unstable against one.", "The values with spin–orbit coupling rest on a further run, with no atom moved. All the others leave it out.", "The hull is built from a list of measured and predicted phases of these elements, in the same method. Most of those were relaxed by a learned potential and then loosely by DFT, which in a few left the potential's cell as it was.", "In our tests the cohesive energies of 22 transition metals missed by 0.4 eV per atom on average, and a compound carries its elements' errors in proportion.", "A label such as Nb1 counts that element's sites, in the structure's order.", "The formation energy is relative to grey Sn, bcc Nb and trigonal Te.", "Our list of phases has no other structure of this formula, so none was compared."], "caution": "Some of these results are doubtful; see the notes after them.", "structure": {"cell": {"a": 6.737, "b": 8.142, "c": 15.115, "beta": 108.74}, "sites": [["Sn", "4e", 0.2503, 0.1257, 0.2511], ["Nb", "4e", 0.1421, 0.0289, 0.7496], ["Nb", "4e", 0.3581, 0.7198, 0.7501], ["Te", "4e", 0.0456, 0.2495, 0.3825], ["Te", "4e", 0.1434, 0.7459, 0.3818], ["Te", "4e", 0.356, 0.5036, 0.1175], ["Te", "4e", 0.4528, 0.0041, 0.1186]], "relaxed_in": "r²SCAN+rVV10", "before_relaxation": {"source": "a guess, made by putting other elements into another crystal's structure, and relaxing or resizing it with learned potentials", "space_group": "P2_1/c", "cell": {"a": 6.791, "b": 8.142, "c": 16.018, "beta": 107.11}, "sites": [["Sn", "4e", 0.25, 0.1253, 0.2502], ["Nb", "4e", 0.139, 0.0281, 0.75], ["Nb", "4e", 0.3612, 0.7213, 0.7499], ["Te", "4e", 0.0338, 0.2489, 0.3738], ["Te", "4e", 0.1377, 0.7482, 0.3734], ["Te", "4e", 0.3623, 0.5021, 0.1264], ["Te", "4e", 0.4658, 0.0023, 0.1265]]}}, "values": {"formation_energy_eV_per_atom": -0.518, "energy_above_hull_meV_per_atom": 0, "cohesive_energy_eV_per_atom": 4.38, "band_gap_eV": 0.0, "states_at_fermi_level_per_eV_per_atom": 0.03, "unenhanced_sommerfeld_coefficient_mJ_per_K2_per_mol_of_atoms": 0.07, "density_g_per_cm3": 6.89, "volume_Å3_per_atom": 28.04, "magnetic_order": "none", "formation_energy_with_spin_orbit_eV_per_atom": -0.511, "band_gap_with_spin_orbit_eV": 0.0, "states_at_fermi_level_with_spin_orbit_per_eV_per_atom": 0.03, "dimensions_of_bonding": 2, "is_polar": false, "nearest_neighbours_Å": {"Nb–Te": 2.82, "Sn–Nb": 2.9}, "neighbours": {"Sn": "4 Nb (1 at 2.90, 1 at 2.91 and 2 at 2.93 Å) and 4 Te (3 at 2.93 and 1 at 2.94 Å)", "Nb1 and Nb2": "6 Te at 2.82 to 3.02 Å, 2 Sn at 2.90 to 2.93 Å and 1 Nb at 2.91 Å [NbTe₆ trigonal prism]", "Te1, Te2, Te3 and Te4": "3 Nb at 2.82 to 3.02 Å, 1 Sn at 2.93 to 2.94 Å and 1 Te at 3.36 to 3.37 Å"}, "lowest_mixture_of_other_formulas": [{"formula": "Nb3Te4", "space_group": "P6_3/m", "share_of_atoms": 0.5, "formation_energy_eV_per_atom": -0.561, "structure_is_from": "the Materials Project"}, {"formula": "SnTe", "space_group": "Fm-3m", "share_of_atoms": 0.286, "formation_energy_eV_per_atom": -0.283, "structure_is_from": "the Materials Project"}, {"formula": "NbTe2", "space_group": "C2/m", "share_of_atoms": 0.214, "formation_energy_eV_per_atom": -0.547, "structure_is_from": "the Materials Project"}], "energy_above_that_mixture_meV_per_atom": -40}, "notes_on_the_results": {"notes": ["The states at the Fermi level are averaged over about 0.1 eV. Its bands overlap so little that this average may be what gives it most of them, so they and the Sommerfeld coefficient are only rough.", "Through its 4 Te, Sn shares edges with 6 Nb. Through its 6 Te, each Nb shares a face with 1 Nb, and edges with 3 Sn and 4 Nb.", "The strongest bonds, judged by their lengths, form layers, and the shortest contact between those is Te–Te at 3.84 Å.", "No lower state came from starting with parallel spins.", "Any gap is under 0.05 eV, as the valence and conduction bands touch or nearly do. They are at most 0.01 eV apart.", "With spin–orbit coupling it has no gap, as the valence and conduction bands touch.", "Its bands, in r²SCAN+rVV10, touch or overlap only slightly, and that functional can close a real gap."]}, "run_times": {"relaxation_and_ground_state": ["The learned potential PET-MAD, first guess at the structure, which DFT may not use (28 atoms): 11 s on 4 vCPUs (AMD EPYC).", "r²SCAN+rVV10 single point, 4 runs (28 atoms): from 14 s (48 k-points, light settings) to 41 s (12 k-points, spin-polarised) on 16 vCPUs (AMD EPYC), summing to 1.8 min.", "r²SCAN+rVV10 relaxation, 2 runs (28 atoms): 35 s (120 k-points, 2 steps) and 46 s (48 k-points, 7 steps) on 16 vCPUs (AMD EPYC).", "r²SCAN+rVV10 single point with band energies, 2 runs (28 atoms, 75 k-points): 29 s (bands at 24 k-points) and 71 s (bands at 121 k-points) on 16 vCPUs (AMD EPYC).", "r²SCAN+rVV10 single point with density of states (28 atoms, 30 k-points, 240-point k-mesh for the density of states): 2.4 min on 16 vCPUs (AMD EPYC).", "r²SCAN+rVV10+SOC single point with density of states (28 atoms, 30 k-points, 240-point k-mesh for the density of states): 31 min on 16 vCPUs (AMD EPYC).", "r²SCAN+rVV10+SOC single point with band energies (28 atoms, 30 k-points, bands at 13 k-points): 65 s on 16 vCPUs (AMD EPYC).", "Together these used 10 vCPU-hours."]}}